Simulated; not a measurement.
{"property": "hyperfine couplings of a paramagnetic defect, as ESR and ENDOR would see them", "host": "anatase TiO₂", "formula": "TiO2", "defect": "Mn on a site of Ti", "symbol": "Mn_Ti", "charge": -1, "spin_S": "2", "method": "Every coupling is calculated by DFT, and not measured, in the plane-wave PAW program VASP 6.6.1 (a patched build), with the tensors as in Szász, Hornos, Marsman and Gali (Phys. Rev. B 88, 075202). Each is under its method's name: the screened hybrid HSE06; DD-PBE0, an unscreened hybrid with a share of 1/ε∞ = 0.166 of exact exchange (with ε∞ from r²SCAN in our DFT code); the meta-GGA r²SCAN; or the GGA PBEsol. With less exact exchange a trapped carrier tends to spread further. The cell has 162 sites, on r²SCAN's lattice from our DFT code, with the Γ point alone, a cutoff of 400 eV and the PAW files Mn_pv, O and Ti_sv. The starting structure and the spin came from an earlier search over sites, shapes and spins, in r²SCAN and HSE06 in our DFT code. HSE06 relaxed it at that spin, aiming at forces under 0.05 eV/Å. Each method was then made self-consistent at that one structure and spin, from HSE06's orbitals. The contact term includes VASP's perturbative term for the core's polarisation at Mn, O and Ti, which VASP finds with a GGA's potential in every method. No zero-field splitting is given, since this method can't give one for spins on heavier atoms or on separate anions. The calculation is scalar-relativistic, with no spin–orbit coupling, and so has no g shift and no orbital term. It has no vibrations either. Nuclear spins, moments and abundances are from EasySpin's table, after Stone (IAEA INDC(NDS)-0658 and 0650).", "lab_check": "For transition-metal guests' own nuclei, the method missed its check against 28 measured couplings: HSE06's median error in a coupling's size was 39%, with 8 within 30%. DD-PBE0's was 39%, r²SCAN's 51% and PBEsol's 48%. Even the 16 d³ and d⁵ ions of V to Fe, which have little orbital moment, were all too small in size in HSE06, by 30 to 57%. The 5 d⁷ and d⁸ ions of Co, Ni and Cu, whose orbital term is left out, were all too large, by 15 to 216%. For nuclei other than transition-metal guests' own, the method passed its check against 73 measured couplings of 45 centres: HSE06's median error in a coupling's size was 7%, with 65 within 30%. DD-PBE0's was 7%, r²SCAN's 10% and PBEsol's 19%. HSE06's median error in 16 measured quadrupole couplings' sizes was 8%, and 58 of 71 centres had the point group of their source's model. Signs weren't checked, and many of the measured values were read from abstracts or from others' tables. Another 8 measured centres have no finished calculation.", "known_error": "In tests in HSE06 on a few centres, the largest coupling of the atom with the most spin changed by up to 7% in a cell twice as large (5 centres, in SiC, AlN, Si₃N₄ and HfO₂), by up to 3% with a higher cutoff and finer grids (9 centres), and by under 1% when relaxed further (10). In the first two of those tests, weaker couplings changed by up to 11% and 6%. All of those were at the Γ point. For five more centres in smaller cells of InGaZnO₄, In₂O₃ and ZnO, three of them at a mean-value point, the higher cutoff and finer grids changed none by over 4%. In narrower gaps the spin reaches further, and the errors are larger: for Se⁺ in Si, in PBEsol, 512 sites on a mesh changed the nearest Si's coupling by about 20%, and a weaker one by over a factor of two. Each PAW file was tested on a few small radicals or free ions, against all-electron X2C in PySCF in the same functional, with the coupling's operator by our own code. Each isotope below has VASP's error in a for the worst test with s-like spin, and for the worst with pure p or d spin, whose a comes from polarisation alone, where there was such a test. Those errors are percentages of the all-electron HSE06 value, and a positive one lies on the side away from zero. With p or d spin, much of r²SCAN's and PBEsol's difference from HSE06 in a is this error in the core's treatment, so b and the atoms' spins compare the functionals more fairly. The field gradients weren't tested in that way. Quadrupole couplings of B, Zn, Ga, Ge and In may be somewhat off. Searching 47 defects again, with three times the random moves, found a state that was over 0.1 eV lower at 5 of their 154 stable charges (3%), all in oxides.", "definitions": "Couplings are for H = S·A·I, with the state's whole spin S, and include the sign of the isotope's magnetic moment. The isotropic part a is the contact term. The axial part b is half of the dipolar principal value of largest size, so an axial tensor has a + 2b along its axis and a − b across it. At g = 2, 28.0 MHz splits a line by 1 mT. Vzz is the electric field gradient's principal value of largest size, and η is |Vxx − Vyy|/|Vzz|. In the methods other than HSE06, b and Vzz are from the principal values whose axes lie nearest to HSE06's. An atom's spin is the net spin, in electrons, of all the space that is nearer to it than to any other atom, so a vacancy's is shared among its neighbours. The parts by angular momentum are those within its PAW sphere, which misses much of a diffuse orbital and can take in some of a neighbour's. Places are in Å from the defect's middle. They and the axes are in the Cartesian frame of the primitive cell below. A small v is a vacancy.", "notes": ["Spin lies in the d shell of Mn. Except in high-spin d⁵ and octahedral d³, the missing orbital term can change its couplings by up to a factor of three, or even their sign."], "structure_in_HSE06": {"in_words": "One Mn lies on a 6-fold site of Ti, with 6 O at 1.90 to 2.02 Å.", "atoms_as_element_x_y_z_spin": ["Mn 0.00 0.00 0.00 3.72", "O 0.00 0.00 -1.90 -0.01", "O 0.00 0.00 1.90 -0.01", "O 0.00 -1.97 -0.43 0.04", "O 0.00 1.98 -0.42 0.04", "O -1.98 0.00 0.43 0.04", "O 1.98 0.00 0.43 0.04"]}, "spin_on_all_atoms_by_element": {"HSE06": {"Mn": 3.72, "O": 0.14, "Ti": 0.13}, "DD-PBE0": {"Mn": 3.67, "O": 0.17, "Ti": 0.17}, "r²SCAN": {"Mn": 3.62, "O": 0.16, "Ti": 0.21}, "PBEsol": {"Mn": 3.46, "O": 0.24, "Ti": 0.29}}, "isotopes": {"⁵⁵Mn": {"I": "5/2", "γ/2π_MHz/T": 10.529, "Q_barn": 0.33, "natural_abundance_percent": 100.0, "tests_on_radicals": {"with pure d spin": {"all_electron_a_in_HSE06_MHz": -291, "VASP's_error_percent": {"HSE06": -9, "r²SCAN": 13, "PBEsol": 0}}}}, "¹⁷O": {"I": "5/2", "γ/2π_MHz/T": -5.774, "Q_barn": -0.0256, "natural_abundance_percent": 0.038, "tests_on_radicals": {"with s-like spin": {"all_electron_a_in_HSE06_MHz": -275, "VASP's_error_percent": {"HSE06": 3, "r²SCAN": 15, "PBEsol": 6}}, "with pure p spin": {"all_electron_a_in_HSE06_MHz": -58.8, "VASP's_error_percent": {"HSE06": 5, "r²SCAN": 69, "PBEsol": 19}}, "VASP's_error_in_b_in_HSE06_percent": 2}}, "⁴⁷Ti": {"I": "5/2", "γ/2π_MHz/T": -2.404, "Q_barn": 0.302, "natural_abundance_percent": 7.44, "tests_on_radicals": {"with pure d spin": {"all_electron_a_in_HSE06_MHz": 54.8, "VASP's_error_percent": {"HSE06": 21, "r²SCAN": -7}}, "with s-like spin": {"all_electron_a_in_HSE06_MHz": -40.1, "VASP's_error_percent": {"HSE06": -18, "r²SCAN": 28, "PBEsol": -20}}, "VASP's_error_in_b_in_HSE06_percent": 6}}}, "about_the_shells": "No symmetry was imposed on the runs. The approximate point group has those of the crystal's operations that keep the nearby atoms within 0.07 Å (0.2 Å in a flexible network, if its bonds match), and the main spins and their couplings within 15%, in HSE06 or on a mesh if one was run. Spins and tensors are averaged over it, since the supercell and its k-point often have less symmetry than the defect. Where they split like nuclei by more than that, the group found is too low. A shell is the nuclei of one element that lie about as far from the defect's middle and whose principal values match within about 5% of the largest, by symmetry or by chance. Its values are their mean, and its place, neighbours and axis are those of one of them. Only the defect's own atoms, those with the most spin and the most strongly coupled are given, and none that lies nearly as close to the defect's image in the next cell. The values are for one frozen structure, whose spin can be gathered on fewer atoms than ESR finds. A real centre that hops or tunnels between like distortions shows their average, and one on another of the host's sites may differ.", "approximate_point_group": "D2d", "shells": [{"nucleus": "⁵⁵Mn", "count": 1, "role": "the defect's own and the one with the most spin in HSE06", "place_Å": "0.00 0.00 0.00", "neighbours": "6 O at 1.90 to 2.02 Å", "spin_on_each_atom": {"HSE06": 3.722, "DD-PBE0": 3.665, "r²SCAN": 3.625, "PBEsol": 3.464}, "spin_in_its_sphere_in_HSE06": {"s": 0.016, "p": 0.027, "d": 3.675}, "isotropic_a_MHz": {"HSE06": -153, "DD-PBE0": -146, "r²SCAN": -128, "PBEsol": -127}, "core's_part_of_a_in_HSE06_MHz": -241, "axial_b_MHz": {"HSE06": -33.5, "DD-PBE0": -32.3, "r²SCAN": -30.7, "PBEsol": -27.5}, "principal_values_in_HSE06_MHz": [-220, -119, -119], "axis_of_b_in_HSE06": "0.00 0.00 1.00", "quadrupole_coupling_eQVzz/h_MHz": {"HSE06": 49.6, "DD-PBE0": 43.5, "r²SCAN": 38.1, "PBEsol": 25.2}, "η_in_HSE06": 0.0}, {"nucleus": "¹⁷O", "count": 4, "place_Å": "0.00 -1.97 -0.43", "from_the_nearest_atom_with_the_most_spin_Å": 2.02, "neighbours": "2 Ti at 1.85 to 1.92 Å and 1 Mn at 2.02 Å", "spin_on_each_atom": {"HSE06": 0.035, "DD-PBE0": 0.037, "r²SCAN": 0.036, "PBEsol": 0.042}, "spin_in_its_sphere_in_HSE06": {"s": 0.004, "p": 0.013}, "isotropic_a_MHz": {"HSE06": -10.3, "DD-PBE0": -10.5, "r²SCAN": -11.4, "PBEsol": -10.1}, "core's_part_of_a_in_HSE06_MHz": 0.48, "axial_b_MHz": {"HSE06": -0.66, "DD-PBE0": -0.63, "r²SCAN": -0.57, "PBEsol": -0.56}, "principal_values_in_HSE06_MHz": [-11.6, -9.81, -9.4], "axis_of_b_in_HSE06": "0.00 1.00 0.03", "quadrupole_coupling_eQVzz/h_MHz": {"HSE06": -1.42, "DD-PBE0": -1.48, "r²SCAN": -1.5, "PBEsol": -1.69}, "η_in_HSE06": 0.22}, {"nucleus": "¹⁷O", "count": 2, "place_Å": "0.00 0.00 -1.90", "from_the_nearest_atom_with_the_most_spin_Å": 1.9, "neighbours": "1 Mn at 1.90 Å and 2 Ti at 1.95 Å", "spin_on_each_atom": {"HSE06": -0.005, "DD-PBE0": 0.002, "r²SCAN": 0.0, "PBEsol": 0.019}, "spin_in_its_sphere_in_HSE06": {"p": -0.017}, "isotropic_a_MHz": {"HSE06": -0.05, "DD-PBE0": -0.52, "r²SCAN": -1.52, "PBEsol": -1.09}, "core's_part_of_a_in_HSE06_MHz": -0.59, "axial_b_MHz": {"HSE06": 2.18, "DD-PBE0": 2.1, "r²SCAN": 2.13, "PBEsol": 1.97}, "principal_values_in_HSE06_MHz": [4.31, -3.65, -0.79], "axis_of_b_in_HSE06": "0.00 0.00 1.00", "quadrupole_coupling_eQVzz/h_MHz": {"HSE06": 2.79, "DD-PBE0": 2.62, "r²SCAN": 2.47, "PBEsol": 2.11}, "η_in_HSE06": 0.46}, {"nucleus": "⁴⁷Ti", "count": 4, "place_Å": "0.00 -1.90 -2.34", "from_the_nearest_atom_with_the_most_spin_Å": 3.02, "neighbours": "6 O at 1.92 to 2.02 Å", "spin_on_each_atom": {"HSE06": 0.009, "DD-PBE0": 0.012, "r²SCAN": 0.016, "PBEsol": 0.022}, "spin_in_its_sphere_in_HSE06": {"s": 0.001, "d": 0.009}, "isotropic_a_MHz": {"HSE06": -0.73, "DD-PBE0": -0.76, "r²SCAN": -0.92, "PBEsol": -0.87}, "core's_part_of_a_in_HSE06_MHz": 0.13, "axial_b_MHz": {"HSE06": -0.2, "DD-PBE0": -0.21, "r²SCAN": -0.21, "PBEsol": -0.23}, "principal_values_in_HSE06_MHz": [-1.13, -0.58, -0.48], "axis_of_b_in_HSE06": "0.00 0.66 0.75", "quadrupole_coupling_eQVzz/h_MHz": {"HSE06": -3.35, "DD-PBE0": -3.29, "r²SCAN": -2.95, "PBEsol": -2.95}, "η_in_HSE06": 0.82}], "agreement_between_methods": {"about": "Each is against HSE06. The overlap is 1 − Σ|s − s′|/Σ(|s| + |s′|) over all atoms, and is 1 where their spins are the same. The counts and the mean are over the shells above that have a principal value of 5 MHz or more in HSE06, and the mean is of the changes' sizes, in the principal value whose axis lies nearest to that of HSE06's largest.", "DD-PBE0": {"overlap_of_the_atoms'_spins": 0.99, "shells_with_the_same_sign_of_a": "2 of 2", "same_strongest_shell": true, "mean_change_in_the_largest_principal_value_percent": 3}, "r²SCAN": {"overlap_of_the_atoms'_spins": 0.98, "shells_with_the_same_sign_of_a": "2 of 2", "same_strongest_shell": true, "mean_change_in_the_largest_principal_value_percent": 11}, "PBEsol": {"overlap_of_the_atoms'_spins": 0.94, "shells_with_the_same_sign_of_a": "2 of 2", "same_strongest_shell": true, "mean_change_in_the_largest_principal_value_percent": 10}}, "host_crystal": {"space_group": "I4_1/amd", "primitive_cell_Å": ["-3.7775 0.0000 0.0000", "0.0000 -3.7775 0.0000", "1.8888 1.8888 4.7904"], "supercell_matrix": [[2, -1, 2], [1, -2, -2], [4, 1, 1]], "nearest_image_Å": 12.8}, "run_times": ["a rough start in PBEsol or PBEsol+U, an HSE06 relaxation, and the couplings in HSE06 and then in the three other methods, in VASP (162 atoms): 10,372 s on 16 vCPUs (AMD EPYC)."]}